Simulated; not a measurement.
{"formula": "GdB6", "space_group": "Pm-3m", "property": "the elastic constants, and the bulk, shear and Young's moduli, in a hybrid", "method": {"name": "small strains in a hybrid, starting from the crystal as relaxed in B3LYP", "program": "dft", "run_in": "B3LYP", "in_general": "The crystal is strained slightly along each independent direction, in the hybrid that relaxed it and its own magnetic order. Each cell's atoms are relaxed on a coarse k-mesh, and r²SCAN's change of stress on a fine one corrects for that, except in a magnetic or correlated insulator, or where a strain nearly closes r²SCAN's gap. The moduli are Hill's means at 0 K. The DFT code relaxes the crystal and each strained cell's atoms, and gives the stresses. Our own scripts combine them and fit the constants."}, "caution": "Some of these results are doubtful; see the notes after them.", "structure": {"cell": {"a": 4.111}, "sites": [["Gd", "1a", 0, 0, 0], ["B", "6f", 0.1997, 0.5, 0.5]], "relaxed_in": "B3LYP", "starting_structure": "a measured one from the Crystallography Open Database"}, "values": {"bulk_modulus_in_GPa": 176, "shear_modulus_in_GPa": 101, "Young's_modulus_in_GPa": 254}, "notes_on_the_results": {"notes": ["The DFT code strained the relaxed crystal in B3LYP. Its largest moment is 7.05 μB. Its stresses are corrected for a coarse k-mesh by runs of r²SCAN. r²SCAN has next to no gap there, so that correction is rough. With unscreened exchange a metal's shear constants may be further off.", "Elastic constants in GPa (atoms relaxed under strains of about 2%, averaged over magnetic domains): C₁₁ = 470, C₁₂ = 28.8, C₄₄ = 56.3.", "A polycrystal, by Hill's mean: bulk modulus 176 GPa, shear modulus 101 GPa, Young's modulus 254 GPa, Poisson's ratio 0.26. The crystal is so anisotropic that the mean is only a rough guide, since Reuss's and Voigt's bounds put the shear modulus between 80.2 and 122 GPa.", "With 175 k-points on the coarse mesh in place of 108, the bulk and shear moduli are 176 and 100 GPa, and single strains' stiffnesses move by up to 4%.", "Held at the hybrid's lattice and not its own, and with its atoms relaxed, r²SCAN gives a bulk modulus of 174 GPa and a shear modulus of 101 GPa."], "on_the_method": {"caveats": ["The DFT code strained the relaxed crystal in B3LYP. Its largest moment is 7.05 μB. Its stresses are corrected for a coarse k-mesh by runs of r²SCAN.", "r²SCAN has next to no gap there, so that correction is rough. With unscreened exchange a metal's shear constants may be further off.", "With 175 k-points on the coarse mesh in place of 108, the bulk and shear moduli are 176 and 100 GPa, and single strains' stiffnesses move by up to 4%."]}}, "run_times": {"this_calculation": ["r²SCAN relaxation in a fixed cell for the elastic constants, 5 runs (14 atoms, 1,400 k-points, spin-polarised): from 50 s (3 steps) to 3.4 min (5 steps) on 16 vCPUs, summing to 13 min.", "B3LYP relaxation in a fixed cell for the elastic constants, 5 runs (14 atoms, 108 k-points, spin-polarised): from 1.7 min (4 steps) to 10 min (5 steps) on 16 vCPUs (AMD EPYC), summing to 26 min.", "r²SCAN single point for the elastic constants, 7 runs (14 atoms, spin-polarised): from 29 s (108 k-points) to 42 s (175 k-points) on 4 vCPUs, summing to 4.4 min.", "r²SCAN single point for the elastic constants, 7 runs (14 atoms, spin-polarised): from 11 s (175 k-points) to 2.2 min (1,400 k-points) on 16 vCPUs, summing to 7.7 min.", "B3LYP single point for the elastic constants, 4 runs (14 atoms, 175 k-points, spin-polarised): 93 s to 2.9 min each on 16 vCPUs, summing to 9.5 min.", "Together these used 15 vCPU-hours."]}}